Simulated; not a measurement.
{"formula": "ScZrGa", "space_group": "I4mm", "property": "optical response and colour of a metal", "method": {"name": "r²SCAN", "program": "dft", "known_error": "In our tests on 21 metals, its reflectance near 633 nm missed the measured one by 4 percentage points in the median, but by 19 to 28 in copper, TiN and AuAl₂, and in an earlier test by 38 in VN."}, "notes": ["The spectrum is that of independent particles, without local fields or spin–orbit coupling. The free electrons' damping isn't calculated, but taken as 0.1 eV. The transitions between bands are smeared by 0.1 eV, and their lifetimes, which would smooth peaks and dips, are left out.", "A reflectance is a flat surface's at normal incidence, and the colour is that of its mirror reflection in daylight. They and ε are means over polarisations. The film is free-standing and has that mean ε, and the sunlight is AM1.5G. The sphere is far smaller than the wavelength, and a value for a range is a mean over photon energy. The dip is the lowest clear local minimum from 390 to 750 nm, and its place is only rough.", "The lowest plasmon is taken as the first energy at which ε₁ rises through zero with an ε₂ under 2, or under 5 if that zero is sharp. The strongest peak of energy loss can lie far higher. Over 8 eV ε₁ often grazes zero, so the plasmon can be many eV wide, and another zero could have counted. Its energy hasn't been tested against measurement."], "structure": {"cell": {"a": 3.23, "c": 11.816}, "sites": [["Sc", "2a", 0, 0, 0], ["Zr", "2a", 0, 0, 0.3127], ["Ga", "2a", 0, 0, 0.6558]], "relaxed_in": "r²SCAN", "starting_structure": "a calculated one from the Alexandria database"}, "values": {"unscreened_plasma_energy_of_free_electrons_eV": 3.69, "least_unscreened_plasma_energy_over_polarisations_eV": 2.42, "polarisation_of_plasmon_and_onset": "across c", "lowest_plasmon_eV": 14.89, "interband_onset_eV": null, "reflectance_percent": {"450 nm": 49, "550 nm": 57, "633 nm": 56, "650 nm": 59}, "permittivity_at_633_nm": {"ε1": -2.6, "ε2": 20}, "dip_in_reflectance": {"wavelength_nm": 600, "reflectance_percent": 53}, "interband_ε2": {"0.5 eV": 58, "0.75 eV": 46, "1 eV": 33, "1.25 eV": 23, "1.5 eV": 22, "2 eV": 19, "3 eV": 16, "5 eV": 8.3}, "plasmonic_quality_−ε1/ε2_at_633_nm": 0.13, "colour_CIELAB": {"L*": 79, "a*": -2, "b*": 5, "C*": 6}, "sunlight_absorbed_by_an_opaque_piece_percent": 43, "daylight_through_a_10_nm_film_percent": 22, "width_of_hyperbolic_range_eV": 0.0, "absorption_of_a_small_sphere_in_water_um2_per_um3": {"400 to 700 nm": 14, "700 to 1350 nm": 4.9}, "mean_interband_ε2_from_800_to_2500_nm": 35}, "ground_state": {"method": "r²SCAN", "program": "dft", "energy_above_hull_meV_per_atom": 120, "magnetic_order": "none"}, "notes_on_the_results": {"notes": ["The free electrons' plasma energy is 3.69 eV (4.2 across c and 2.4 along c). The plasmon is given for light polarised across c, where the crystal conducts best. That polarisation's ε₁ first rises through zero at 1.34 eV, but with an ε₂ of 22 that is too damped to count as a plasmon. The lowest zero that is sharp, or has little loss, is the plasmon at 14.89 eV.", "Up to 8 eV, the mean ε₂ of the transitions between bands has local peaks of 59 at 0.6 eV and 33 at 1.7 eV. For light polarised across c, the ε₂ of the transitions between bands is already over 1 at 0.3 eV, the lowest energy that is looked at, so no onset is given. A clear window, in which it stays under 1 just above the plasmon, is looked for only where the plasmon lies under 5 eV.", "At 633 nm, depending on the polarisation, it reflects 57% across c and 54% along c, a contrast of 4 points by the unrounded values.", "The absorption of a small sphere of it in water has no strong, clear peak between 0.5 and 5 eV, but rises to 66 μm² per μm³ by 5 eV. The sphere's plasmon needs ε₁ near −3.5 and a small ε₂.", "From 0.3 eV, the lowest energy that is looked at, to 1.33 eV, ε₁ is negative for one polarisation and positive for another, and that is the widest of several such stretches. But to count as hyperbolic it has to be larger in size than ε₂ in both, and no such range is 0.05 eV wide. Within that stretch it comes nearest at 0.36 eV, where ε is −54 + 87i across c and 26 + 39i along c."]}, "run_times": {"this_property": ["r²SCAN single point with independent-particle optics (3 atoms, 1,125 k-points, 48 bands, k·p interpolation between the k-points): 44 s on 4 vCPUs (Intel Xeon)."]}}